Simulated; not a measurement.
{"formula": "RbAuS", "space_group": "Cmcm", "property": "lattice thermal conductivity", "of": {"temperature_K": 600}, "method": {"name": "the phonons' Boltzmann equation with three-phonon, four-phonon and isotope scattering, and wave-like tunnelling between branches, on forces from r²SCAN+rVV10", "program": "The DFT code, phono3py 4.13 and FourPhonon 1.3, with our own scripts for the force constants", "known_error": "In our tests near 300 K, some in PBEsol, crystals that were too anharmonic for this method or had imaginary modes came out at 0.3 to 4 times the measured value."}, "notes": ["Wavevectors q are in the reciprocal axes of the conventional cell.", "The values leave out spin–orbit coupling.", "The remaining notes are on the crystal's structure and ground state.", "The gap in r²SCAN+rVV10 is typically 20 to 30% too narrow, by our tests.", "With spin–orbit coupling a gap in r²SCAN+rVV10 is usually too narrow, so it needn't be nearer the real one than the gap without."], "caution": "Some of these results are doubtful; see the notes after them.", "structure": {"cell": {"a": 6.547, "b": 8.117, "c": 6.502}, "sites": [["Rb", "4c", 0, 0.3756, 0.25], ["Au", "4a", 0, 0, 0], ["S", "4c", 0, 0.7962, 0.25]], "relaxed_in": "r²SCAN+rVV10", "starting_structure": "a measured one from the Crystallography Open Database"}, "values": {"conductivity_W_per_m_K": null}, "ground_state": {"method": "r²SCAN+rVV10", "program": "dft", "energy_above_hull_meV_per_atom": 0, "magnetic_order": "none"}, "notes_on_the_results": {"notes": ["The conductivity isn't settled, since in displacements as large as thermal motion's at 600 K the cubic forces are 33.6% of the harmonic ones, and we trust force constants of the lattice at rest only up to 30%. The fitted force constants give no imaginary phonon.", "Its phonons' widths are on average 8.9% of their frequencies, where we trust this perturbation theory only up to 8%. Without four-phonon scattering, whose calculated rates are unsure once they are so high, the mean width would be 4.5%. The solution itself came to 0.62 W/(m K), as a mean over directions. That and the figures below may be far off, and count as no values. In our tests, crystals that were too anharmonic mostly came out at 0.4 to 0.9 times their measured conductivities, but CuI at 4 times. The force constants were fitted to the forces in 156 randomly displaced supercells, with Born charges found by perturbation theory with r²SCAN.", "By direction, the solution came to 0.78 W/(m K) along a, 0.44 along b and 0.64 along c.", "The heat capacity is 1.42 MJ/(m³ K). In displacements as large as classical thermal motion's, the cubic forces are 34% of the harmonic ones. The strongest bonds set that figure, which says little of a loosely held atom. Over all the modes, most of which carry little heat, the phonons' widths are on average 8.9% of their frequencies, and would be 4.5% without four-phonon scattering. Four-phonon collisions make 31% of the scattering of those that carry the heat.", "Half of the heat is carried by phonons below 29 cm⁻¹, and nine tenths below 72, in a spectrum that reaches 345 and whose widest gap runs from 194 to 313. Half is carried by free paths of over 4.0 nm, in modes that hold 3.2% of the heat capacity. Half is carried by phonons that are faster than 1.4 km/s, and half by those that live longer than 2.8 ps. These medians follow whichever modes still carry the heat, so more scattering can raise them.", "By frequency, in steps of 10 cm⁻¹ from zero, the shares of the heat are 9, 20, 24, 17, 7, 4, 7, 6 and 1%, with 4% above 90. By branch, counted from the lowest at each wavevector, the first 6 carry 26, 27, 19, 4, 2 and 5%, and the other 12 together 17%.", "These are the 8 modes with the largest shares of the heat on this mesh of 2,178 wavevectors, each with its number of equivalent wavevectors, its frequency, speed and lifetime, and their joint share: branch 3 at q = (1/11, 1/9, 0), ×4, 15 cm⁻¹, 2.2 km/s, 17 ps, 1.2%; branch 2 at q = (1/11, 1/9, 1/11), ×8, 14 cm⁻¹, 2.4 km/s, 7.7 ps, 1.1%; branch 1 at q = (1/11, 0, 0), ×2, 4 cm⁻¹, 0.83 km/s, 180 ps, 1.0%; branch 1 at q = (0, 1/9, 0), ×2, 4 cm⁻¹, 0.83 km/s, 180 ps, 1.0%; branch 3 at q = (1/11, 0, 1/11), ×4, 15 cm⁻¹, 2.5 km/s, 11 ps, 1.0%; branch 2 at q = (1/11, 2/9, 1/11), ×8, 16 cm⁻¹, 2.3 km/s, 8.2 ps, 1.0%; branch 3 at q = (1/11, 1/9, 1/11), ×8, 19 cm⁻¹, 2.5 km/s, 5.7 ps, 0.9%; branch 1 at q = (0, 0, 1/11), ×2, 5 cm⁻¹, 0.97 km/s, 110 ps, 0.9%. The modes nearest Γ also stand for the longer waves that the mesh misses, so their shares, and those of the lowest frequencies, depend on the mesh. The four-phonon rates are sampled at random, so the lifetime and share of a mode that is scattered mostly that way can be far off.", "It would be 51% higher without four-phonon scattering, the same with one isotope of each element, and 4% lower by relaxation times, which treat every collision as resisting the flow. Tunnelling between modes gives 17% of it, or 0.11 W/(m K), which is left out of the shares of the heat above. Our own correction for the longest sound waves, which phono3py's mesh samples poorly, gives 5% of the conductivity. In grains of 100 nm, whose walls scatter every phonon, it is 0.57 W/(m K), or 92% as much. That includes 0.11 W/(m K) of tunnelling, which was calculated again with the walls' scattering added to the modes' widths. Of the heat in those grains, tunnelling aside, half is carried below 31 cm⁻¹ and nine tenths below 73, and the lowest three branches carry 70%. With tunnelling, the conductivity within such a grain is 0.71 W/(m K) along a, 0.40 along b and 0.60 along c. Tunnelling isn't calculated again for the mean values without four-phonon scattering and with one isotope of each element, but is held at 0.11 W/(m K).", "By the fitted force constants, the lowest optical mode at Γ is 38 cm⁻¹, moving the atoms mostly along a, with 72% of its kinetic energy on Rb and 28% on S; and the lowest mode of the waves that double the cell, at q = (1, 0, 1/2), is 22 cm⁻¹, moving the atoms mostly along a, with 55% of its kinetic energy on Au, 32% on Rb and 13% on S. Under 40 cm⁻¹ the fit can be off by tens of cm⁻¹, and can hide a weak instability. A mode can be low because its atoms are heavy, so these shares needn't show which atom is held most loosely.", "At 600 K its phonons are strongly damped. Heat then also shifts their frequencies, which is left out, and can change the value by a third or more.", "A separate calculation of its harmonic spectrum, by frozen waves, found no imaginary mode at its own wavevectors.", "The remaining notes are on the crystal's structure and ground state.", "Learned potentials relaxed some other structures of this formula and put them higher, and DFT didn't calculate them, so one may still be lower."]}, "run_times": {"this_property": ["Drawing of randomly displaced supercells: 1 s on 4 vCPUs (Intel Xeon).", "r²SCAN+rVV10 single point, 88 runs: from 7 s (30 atoms, 8 k-points) to 17 s (30 atoms, 16 k-points) on 16 vCPUs (AMD EPYC), summing to 16 min.", "r²SCAN+rVV10 single point, 72 runs: from 10 s (18 atoms, 12 k-points) to 27 s (30 atoms, 6 k-points) on 4 vCPUs (AMD EPYC), summing to 21 min.", "r²SCAN DFPT permittivity and Born charges with their ground state (6 atoms, 96 k-points, further k-points of its own for the field's response): 10 s on 16 vCPUs (AMD EPYC).", "phono3py and FourPhonon, phonon Boltzmann transport with three-phonon scattering and randomly sampled four-phonon processes, after a fit of force constants to given forces (6 atoms, 2,178 three-phonon q-points): 6.1 min on 16 vCPUs (Intel Xeon).", "Together these used 7.3 vCPU-hours."]}}